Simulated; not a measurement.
{"film": "RuAl", "face": "RuAl(110)", "precursor": "Ru(CO)5", "co_reactants": ["Al(N(CH3)2)3", "H2"], "about": "A calculated cycle of thermal atomic layer deposition (ALD), in growth on one face of the film itself, so it says nothing of nucleation on another material. Its values are calculated, and use a measurement only where they say so. The precursor and the process may never have been tried, and volatility wasn't calculated. * marks an adsorbed species, (g) a gas and (s) a solid. Formulas show which atoms are joined, and no multiple bonds.", "caveat": "In rev-vdW-DF2's tests of this slab with Cl, CO and an adatom, a finer k-mesh than the energies' moved an energy of adsorption by up to 0.007 eV (0.4%), a wider cell (where the site was the same) by 0.01 eV (0.6%), and more held layers by 0.05 eV (2.7%), where the percentages are of those energies' mean size. The clean slab has no moment in rev-vdW-DF2, but r²SCAN+rVV10 has a magnetic state that is 1 meV an atom lower, which isn't used.", "series": ["Thermal ALD on RuAl(110) with Al(N(CH3)2)3 and then H2, in which the metal's precursor changes", "Thermal ALD on RuAl(110) from Ru(CO)5, in which the co-reactant changes", "Thermal ALD from Ru(CO)5 and Al(N(CH3)2)3 and then H2, in which the film or its face changes"], "conditions": "Ru(CO)5 at 10 Pa for 2 s, then Al(N(CH3)2)3 at 100 Pa for 10 s, then H2 at 100 Pa for 10 s, each followed by 5 s in vacuum. Single Al(N(CH3)2)3 units are in equilibrium with larger molecules, which are taken to land as such units with no barrier.", "method": {"slab": "The slab was cut from the crystal at rev-vdW-DF2's lattice (a = 2.993 Å), and is 6.3 Å thick, with its lowest 50% of atoms held and Al and Ru outermost. In rev-vdW-DF2 its surface energy is 42% above that of the lowest face that was tried, (100), at chemical potentials midway between those of the film's equilibria with its two neighbouring solids.", "dft": "Plane-wave PAW DFT in our DFT code. Each adsorbed fragment and each step was calculated alone on a slab about 11 to 14 Å wide. Learned potentials proposed poses and paths, and rev-vdW-DF2 gave the structures and the adsorbates' harmonic vibrations. r²SCAN+rVV10, optB88-vdW and RPBE are single points on those. optB88-vdW is close kin to rev-vdW-DF2, so their agreement shows little. RPBE has no dispersion, and can leave a molecule unbound on those structures, which acts as a false barrier to its landing, so its kinetics means little for bulky precursors. r²SCAN+rVV10 would make this slab a magnet, so for states with a moment it ran without spin, and rev-vdW-DF2's change with spin was added. ", "network": "The steps were listed by rule: the loss of each ligand, the scissions of small fragments, chosen transfers of H and of ligands, and the ways to volatile products. A step outside that list may be faster. A metal complex or silane that any of our cycles doses is taken only in the pose in which it lands, even where a step makes it on the face. Some have a form that is lower by 0.2 to about 2 eV, so such a step can be far too slow. A larger ligand breaks down only by the one or two routes that a rough search with the learned potential PET-MAD found easiest, and takes H in one order. That choice matters: for one Ru precursor, adding other cycles' carbon fragments cut the growth 7 to 600 times, and the precursor's own deposition thousands of times. The co-reactant by itself runs on all this cycle's steps, which depend on the precursor's ligands, so its own deposit, and whether growth counts as self-limited, can differ greatly between cycles on one face.", "rates": "Harmonic transition-state theory, on the adsorbates' own modes less a saddle's lowest, with those under 50 cm⁻¹ raised to that, and ideal gases with their full entropy. There's no tunnelling, and equivalent paths count once. Diffusion and a molecule's landing in its adsorbed state are assumed to have no barrier. An atom joins or leaves a solid, with no barrier, as a bare adatom. On a flat face a lone one usually lies well above the solid, so the last ligand may leave more easily at a real step or island. A metal atom can also do so with one of the face's O, as at a kink, and in a further run with one halogen. Either can give etching, which may or may not be real. Where DFT's layers of a compound film's own elements, or of Al or Zn, gather into islands, atoms also pass straight between those and the solids, which can speed etching as well as growth, though a step's values are a lone adatom's. Other atoms first have to leave theirs.", "simulation": "Our own mean-field rate equations, with 15 sites a nm² and nothing fitted to measurements, ran from the clean face for up to 100 cycles. Residues can go on building up for thousands, so even a growth that isn't marked as still changing may later fall, or stop. By-products never return, one with a metal, Si or B but no C or H leaves no faster than its vapour pressure in that functional allows (where it isn't also a reactant, and the calculated solids and 100 Pa of O2 can make it up; RPBE's is often many powers of ten above the others', and can give false etching), and the face keeps its structure. In a cycle, residues stay on top and block the face, and a solid that their chemical potentials favour is only noted. The precursor was also run by itself, on the steps that all its cycles on this face share, and once more with its metal's carbides, nitrides, oxides and phosphides free to grow and one atomic layer of the film within reach. Any carbon of its own can also become graphite, with no barrier, in a third such run, and in no other. In those three its own O, and its N except on a nitride, are crowded as its other fragments are. No other solid has a surface of its own, so the model can miss the growth of an oxide that ends a real window. The cycles ended sooner only where they repeated exactly, or were very slow to integrate. Any others are marked as still changing if their deposit varied by over 5% plus 0.005 atoms a nm² in the last 30, unless they swing. A swing's mean can depend on the time steps. The metal and each calculated compound of the film's two elements can grow, with no barrier to nucleation or to mixing, though a bare metal atom reaches a compound only through its pure solid, and one atomic layer of the earlier film can react in each cycle, or in the whole of a reactant's run by itself. Many windows rest on that depth. Bare foreign adatoms that are under 1e-20 a site name no solid, unless the face also holds islands of them, or bare carbon chains.", "crowding": "A fragment's binding weakens as in DFT's layers of it, or of one with the same two or more atoms other than H, and steeply beyond the densest, which a small cell can make too sharp for a large ligand. Any other, and NH3, is raised by the layer's spreading pressure times its van der Waals footprint, and if it's volatile by at most its binding. Any attraction in DFT's layers is left out, unless single atoms gather into islands. A gas with a calculated vapour pressure counts as volatile above 1e-4 Pa, a sharp switch that can itself start or stop the growth. Only this cycle's own layers lend their curves, so another cycle on this face may crowd the same fragment differently. A molecule that may lie on top of the layer takes almost no room, so one that evaporates slowly can pile up past a layer. A metal complex's saddle is raised as its reactants are, and any other by the mean of its two sides. There are no hydrogen bonds between unlike species, so NH3 and H2O are hindered too much. In 5678 of our rev-vdW-DF2 calculations of a fragment or a saddle in a layer of another, made after this rule was chosen, the mean rise was 0.52 eV, and 0.80 eV by this rule, whose mean error was 0.50 eV (77% of the rises' mean size). 40% of those layers were of O, CO, Cl or F, and 75% on pure metals. A full layer can jam, since a step's products need their whole size in it, which can give a false lack of growth. Growth can be very sensitive to those sizes: making one residue 7% smaller cut one cycle's a hundredfold, and giving fragments that differ only in H their own sizes, in place of one, moved some onsets by over 200 K, in several functionals alike. The model also assumes that H crowds only H, that bare metal atoms crowd only each other, that a co-reactant's own O, N, halogen, Si, B, Al or Zn species crowd only each other (but for O beside a halide or oxide precursor), and that all the rest crowd each other. In DFT's layers those groups do crowd each other. The assumption stands in for a real layer's defects and for reactions on top of it, so the groups' amounts can add up to more than a real face holds. One further run has a single group. Where a layer was calculated in two cells, and its lone fragment binds more strongly in the wider one than in the narrower, that gain is left out, as is any smaller repulsion."}, "checks_against_measurements": ["This model missed our pass mark against published processes (70% of each outcome right, and temperatures within 50 K, better than guessing their median and 75% in order). So did an earlier version, whose cases guided its changes. It ran at its own doses, on flat faces, and is fitted to no case, but wasn't built blind to any. Growth counted, self-limited or not, at any temperature that the paper tried, unless one foreign solid stayed favoured. The figures are rev-vdW-DF2's. Its new cases are too few for a pass. Of 6 processes that grew the metal, it grew it in 3, but all of those are just old cases with one more dose. In 6 that grew an oxide or a nitride, it grew no metal, but nothing else either. For 7 precursors, its temperatures of decomposition were a mean 219 K from the published ones (42% of the absolute temperature; +162 K with its sign), or 120 K (23%; +40 K) if their carbon can become graphite, against 85 K for guessing their median. Many of the published ones are only upper bounds, and one is disputed. On the old cases, which are no test of the changes, it grew the metal in 19 of the 24 that did (RPBE in 4, and rev-vdW-DF2 in 2 if every adsorbate crowds every other), and wrongly in 3 of the 11 that didn't. It was off by 78 K (16%; +58 K) in 18 lowest reported temperatures of growth, against 47 K for guessing, and by 267 K (50%; +255 K) in 8 of decomposition, or 126 K (24%; +37 K) with graphite, against 86 K. Temperatures outside 50 to 650 °C count as those ends, and without graphite 9 of the 15 precursors didn't decompose below 650 °C. Most of the processes that grew the metal burn the ligands of Ru, Rh or Ir, and none confirms the model's growth from a chloride, or of a silicide or an aluminide.", "The model also missed our pass mark on published processes for Co, Cu, Ni, Pt, W and four nitrides, with no silicide or aluminide among them. They were listed beforehand, but the model was then changed after runs on closely related cycles, and a few weren't calculated. In rev-vdW-DF2 it grew the metal in 13 of 15 that did (7 if every adsorbate crowds every other, and 4 in RPBE), though two of those were only a Cu precursor's own decomposition. The count stayed at 13 until more of nitrogen's steps were added, which made it 14, but that came after these results had been seen, so the gain is no test. It grew the metal in just 2 of 12 more that had been set aside as poorer tests. It grew a conducting nitride in 2 of 10 that did, and only from 450 °C. Of 28 that gave an oxide, another nitride or nothing, it wrongly grew the conductor in 11 (4 with that crowding), and nothing in 14. With O₂ or O₃ as the only co-reactant, all 12 processes of Co, Cu, Ni and W really gave oxides, but it gave the metal in 7. It was off by a mean 122 K (23% of the absolute temperature; +89 K with its sign) in 11 lowest reported temperatures of growth, most of all on the nitrides, against 79 K for guessing their median. In 11 temperatures of decomposition, many only bounds and none on Cu or Ni, it was off by 264 K (51%; +264 K), or 135 K (26%; +84 K) with graphite, against 66 K. Those figures count as 650 °C the 2 that didn't grow below that, and the 7 that didn't decompose (1 with graphite).", "Against the tabulated enthalpies of 26 whole reactions of 12 precursors (halides, carbonyls and RuO₄), for each molecule of precursor, the mean absolute error was 1.57 eV (47% of the mean size) in rev-vdW-DF2, 1.59 (47%) in r²SCAN+rVV10, 1.94 (57%) in optB88-vdW and 1.76 (52%) in RPBE. Every one was too far uphill in every method, so the methods' spread doesn't show this error. VASP repeated three of them in all but RPBE, and was a further 0.05 to 0.36 eV uphill (2% to 13% of the error). In rev-vdW-DF2, 93 differences between them of over 0.3 eV (5.1 on average) were 15% off, and 95% had the right sign. So rev-vdW-DF2 missed our pass mark (0.5 eV and 15%). For 3 that burn two precursors' ligands, the mean absolute error was 5.53 eV (8.9% of the mean size) in rev-vdW-DF2, 4.46 (7.1%) in r²SCAN+rVV10, 5.67 (9.1%) in optB88-vdW and 4.88 (7.8%) in RPBE. So rev-vdW-DF2 missed our pass mark (the same).", "Against 15 barriers of small molecules on Ru, Rh, Ir and NiAl, derived from measurements (three are those of functionals that match molecular beams, one of them RPBE), the mean absolute error was 0.41 eV (46% of the mean size) in rev-vdW-DF2, 0.50 (55%) in r²SCAN+rVV10, 0.35 (39%) in optB88-vdW and 0.16 (18%) in RPBE. On average rev-vdW-DF2 put the 7 from the gas 0.56 eV (77%) too low, the 5 splittings on the surface 0.29 eV (31%) too low and the 3 recombinations 0.28 eV (22%) too high. In rev-vdW-DF2, 29 differences between them of over 0.2 eV (0.87 on average) were 58% off, and 86% had the right sign. So rev-vdW-DF2 missed our pass mark (0.2 eV and 25%, with differences under 50% off and 85% right in sign). RPBE met it. Trends between faces are barely tested. No measured case had a halogen, a precursor or a large ligand, or was on Mo or a silicide.", "Against 9 binding energies of H, O and small molecules on Ru, Rh and Ir, derived from measurements, the mean absolute error was 0.33 eV (29% of the mean size) in rev-vdW-DF2, 0.49 (43%) in r²SCAN+rVV10, 0.33 (29%) in optB88-vdW and 0.29 (25%) in RPBE. In rev-vdW-DF2, all of them were too strong. RPBE's error is mostly that of NH₃ and two alkanes, which it binds too weakly or not at all. In rev-vdW-DF2, 7 differences between them of over 0.2 eV (0.61 on average) were 25% off, and 100% had the right sign. So rev-vdW-DF2 missed our pass mark (0.2 eV and 25%, with differences under 50% off and 85% right in sign). Trends between faces are barely tested. No measured case had a halogen, a precursor or a large ligand, or was on Mo or a compound."], "this_network": {"fragments": 72, "steps": {"with a saddle": 109, "with no saddle on their lowest proposed path": 2, "with an estimated top": 2, "dropped, since a fragment of theirs falls apart by itself": 1}, "layers": 19}, "how_steps_are_given": "Each functional's list is the reaction energy and the barrier (electronic, in eV), and log10 of the rate constant per second at 200, 300 and 400 °C. All are for the bare face, and count from reactants that lie apart, so crowding changes them. A rate is the constant times each reactant's coverage, and a landing's is for one site at its dose's pressure. The bonds and the prefactor are rev-vdW-DF2's, and the prefactor goes with the electronic barrier at 300 °C. The lists of fastest steps rank only scissions, chosen transfers and desorption, and not additions or most other reverse steps, which may be faster.", "cycle": {"simulation": "rev-vdW-DF2's at 100 °C", "outcome": "unlimited growth, off the film's composition, with solid C favoured", "its last cycle's balance for each Ru atom, to two figures, without traces but with side reactions, which an endless supply of gas can make huge": "Ru(CO)5(g) → Ru(s) + 5 CO(g)", "route": "One closed route along that cycle's net flows, for one unit of Ru. Others run beside it, so its net reaction needn't be the balance. On balance this route takes up no Al(N(CH3)2)3 and H2.", "net": {"reaction": "Ru(CO)5(g) → Ru(s) + 5 CO(g)", "electronic energy, and free energy at 200, 300 and 400 °C with each gas at 1 bar, in eV": {"rev-vdW-DF2": [3.42, 0.5, -0.06, -0.6], "r²SCAN+rVV10": [3.63, 0.71, 0.15, -0.39], "optB88-vdW": [3.33, 0.4, -0.15, -0.7], "RPBE": [3.18, 0.25, -0.3, -0.85]}, "agreement": "The functionals disagree on the sign at 300 °C, where they differ by up to 0.45 eV, or 273% of its mean size.", "by_other_methods": {"about": "Enthalpy at 298 K, partly from measurement. The gases and the solid's free atoms are in each method, in Gaussians, with rev-vdW-DF2's vibrations. The atoms condense by their elements' measured enthalpies of sublimation (CRC Handbook, 2000), and a compound forms from its elements in rev-vdW-DF2. It has no spin–orbit coupling, whose lowering of a heavy atom would put deposition further downhill. No rate or simulation uses it. Against the tabulated enthalpies of 12 reductions of gaseous halides and oxides by H₂, the mean absolute error was 0.46 eV (20% of the mean size) in ωB97M-V, 0.55 (23%) in ωB97M(2) and 0.35 (15%) in CCSD(T). So ωB97M-V missed our pass mark (0.5 eV and 15%). On the 26 reactions by which the slabs' methods were checked, the mean absolute error was 0.72 eV (21% of the mean size) in ωB97M-V, 0.85 (25%) in ωB97M(2) and 0.32 (9.4%) in CCSD(T). On the 3 that burn ligands, the mean absolute error was 1.68 eV (2.7% of the mean size) in ωB97M-V, 1.68 (2.7%) in ωB97M(2) and 0.32 (2.1%) in CCSD(T) (on the 1 that gave a value). No scored case had Rh or Ir.", "enthalpy_at_25_°C_eV": {"CCSD(T)": 1.84, "ωB97M-V": 1.41, "ωB97M(2)": 2.31}}}, "doses": [{"dose": "Ru(CO)5", "sum": "Ru(CO)5(g) → Ru(s) + 5 CO(g)", "steps": [{"step": "Ru(CO)5(g) → Ru(CO)5*", "rev-vdW-DF2": [-4.25, 0.0, 3.7, 3.7, 3.6], "r²SCAN+rVV10": [-4.86, 0.0, 3.7, 3.7, 3.6], "optB88-vdW": [-4.01, 0.0, 3.7, 3.7, 3.6], "RPBE": [-2.15, 0.0, 3.7, 3.7, 3.6]}, {"step": "Ru(CO)5* → Ru(CO)4* + CO*", "note": "Its lowest proposed path had no saddle. Any further barrier is the height of a pose on that path over the lowest one.", "rev-vdW-DF2": [-1.87, 0.0, 13.0, 13.1, 13.1], "r²SCAN+rVV10": [-2.16, 0.0, 13.0, 13.1, 13.1], "optB88-vdW": [-1.79, 0.0, 13.0, 13.1, 13.1], "RPBE": [-1.7, 0.0, 13.0, 13.1, 13.1], "log10_prefactor": 13.1}, {"step": "Ru(CO)4* → Ru(CO)3* + CO*, with no saddle by assumption", "note": "Many starts of Ru(CO)4* fell apart as they relaxed on the learned potential PET-MAD, so the simulation lets it split and rejoin with no saddle, beside any path that has one. DFT didn't test that.", "reaction_energy_eV": {"rev-vdW-DF2": 0.12, "r²SCAN+rVV10": 0.25, "optB88-vdW": 0.1, "RPBE": -0.12}}, {"step": "Ru(CO)3* → Ru(CO)2* + CO*", "rev-vdW-DF2": [-0.23, 0.09, 11.9, 12.0, 12.2], "r²SCAN+rVV10": [-0.16, 0.09, 11.8, 12.0, 12.1], "optB88-vdW": [-0.3, 0.06, 12.2, 12.3, 12.4], "RPBE": [-0.45, 0.07, 12.0, 12.1, 12.2], "bonds_at_the_saddle": "Ru–C 2.35 Å", "log10_prefactor": 12.8}, {"step": "Ru(CO)2* → Ru(CO)* + CO*", "rev-vdW-DF2": [0.37, 0.37, 9.3, 10.0, 10.5], "r²SCAN+rVV10": [0.47, 0.47, 8.8, 9.6, 10.2], "optB88-vdW": [0.3, 0.3, 10.0, 10.6, 11.0], "RPBE": [0.12, 0.19, 11.2, 11.6, 11.9], "bonds_at_the_saddle": "Ru–C 3.16 Å", "log10_prefactor": 13.3}, {"step": "Ru(CO)* → Ru* + CO*", "note": "Its lowest proposed path had no saddle. Any further barrier is the height of a pose on that path over the lowest one.", "rev-vdW-DF2": [-0.49, 0.0, 13.0, 13.1, 13.1], "r²SCAN+rVV10": [-0.41, 0.0, 13.0, 13.1, 13.1], "optB88-vdW": [-0.53, 0.0, 13.0, 13.1, 13.1], "RPBE": [-0.58, 0.0, 13.0, 13.1, 13.1], "log10_prefactor": 13.1}, {"step": "CO* → CO(g)", "times": "5", "rev-vdW-DF2": [2.26, 2.26, -7.7, -3.7, -0.9], "r²SCAN+rVV10": [2.42, 2.42, -9.4, -5.1, -2.1], "optB88-vdW": [2.2, 2.2, -7.1, -3.2, -0.5], "RPBE": [1.9, 1.9, -3.9, -0.5, 1.8], "log10_prefactor": 16.2}, {"step": "Ru* → Ru(s)", "reaction_energy_eV": {"rev-vdW-DF2": -1.53, "r²SCAN+rVV10": -1.58, "optB88-vdW": -1.46, "RPBE": -1.42}}]}]}, "competing_reactions": {"fastest_steps_of_each_reactant_and_ligand": {"Ru(CO)5*": [{"step": "Ru(CO)5* → Ru(CO)4* + CO*", "values": "as above"}, {"step": "Ru(CO)5* → Ru(CO)3* + 2 CO*, with no saddle by assumption", "note": "Many starts of Ru(CO)5* fell apart as they relaxed on the learned potential PET-MAD, so the simulation lets it split and rejoin with no saddle, beside any path that has one. DFT didn't test that.", "reaction_energy_eV": {"rev-vdW-DF2": -1.75, "r²SCAN+rVV10": -1.91, "optB88-vdW": -1.69, "RPBE": -1.82}}, {"step": "Ru(CO)5* → Ru(CO)5(g)", "rev-vdW-DF2": [4.25, 4.25, -26.0, -18.1, -12.6], "r²SCAN+rVV10": [4.86, 4.86, -32.6, -23.5, -17.2], "optB88-vdW": [4.01, 4.01, -23.4, -16.0, -10.8], "RPBE": [2.15, 2.15, -3.7, 0.3, 3.1], "log10_prefactor": 19.2}], "Al(N(CH3)2)3*": [{"step": "Al(N(CH3)2)3* → Al(N(CH3)2)2* + N(CH3)2*", "rev-vdW-DF2": [0.28, 0.59, 7.0, 8.1, 8.9], "r²SCAN+rVV10": [0.33, 0.61, 6.7, 7.9, 8.8], "optB88-vdW": [0.34, 0.57, 7.2, 8.3, 9.1], "RPBE": [0.27, 0.41, 8.9, 9.7, 10.3], "bonds_at_the_saddle": "Al–N 2.25 Å", "log10_prefactor": 13.3}, {"step": "Al(N(CH3)2)3* → Al(N(CH3)2)3(g)", "rev-vdW-DF2": [2.96, 2.96, -11.1, -5.6, -1.8], "r²SCAN+rVV10": [3.32, 3.32, -14.9, -8.8, -4.5], "optB88-vdW": [2.93, 2.93, -10.8, -5.4, -1.6], "RPBE": [0.65, 0.65, 13.0, 13.1, 13.1], "log10_prefactor": 20.4}], "H2*": [{"step": "H2* → 2 H*", "rev-vdW-DF2": [-0.52, 0.02, 13.0, 13.1, 13.1], "r²SCAN+rVV10": [-0.66, 0.01, 13.0, 13.1, 13.1], "optB88-vdW": [-0.5, 0.03, 13.0, 13.1, 13.1], "RPBE": [-0.49, 0.02, 13.0, 13.1, 13.1], "bonds_at_the_saddle": "H–H 1.18 Å", "log10_prefactor": 13.2}, {"step": "H2* → H2(g)", "rev-vdW-DF2": [0.78, 0.78, 6.4, 7.8, 8.7], "r²SCAN+rVV10": [0.94, 0.94, 4.7, 6.4, 7.5], "optB88-vdW": [0.69, 0.69, 7.4, 8.6, 9.4], "RPBE": [0.56, 0.56, 8.7, 9.7, 10.4], "log10_prefactor": 14.7}], "CO*": [{"step": "CO* → C* + O*", "rev-vdW-DF2": [-0.01, 1.72, -5.9, -2.8, -0.6], "r²SCAN+rVV10": [-0.24, 1.76, -6.2, -3.1, -0.8], "optB88-vdW": [0.01, 1.74, -6.1, -3.0, -0.8], "RPBE": [0.45, 2.13, -10.2, -6.3, -3.6], "bonds_at_the_saddle": "C–O 1.71 Å", "log10_prefactor": 12.4}, {"step": "CO* → CO(g)", "values": "as above"}], "N(CH3)2*": [{"step": "N(CH3)2* → CH3NCH2* + H*", "rev-vdW-DF2": [-0.7, 0.27, 10.9, 11.3, 11.5], "r²SCAN+rVV10": [-0.88, 0.25, 11.2, 11.5, 11.7], "optB88-vdW": [-0.55, 0.36, 10.0, 10.5, 10.9], "RPBE": [-0.59, 0.33, 10.3, 10.7, 11.0], "bonds_at_the_saddle": "C–H 1.50 Å", "log10_prefactor": 13.7}]}, "the_precursor_alone": {"about": "One dose and purge of the precursor on the clean face at 400 °C, in rev-vdW-DF2's simulation.", "gases_given_off_less_taken_up_per_nm2": {"CO(g)": 650000, "Ru(CO)5(g)": -130000, "CO2(g)": 0.083}, "left_on_each_nm2": {"C*": 1.7, "O*": 1.6, "CO*": 1.4, "Al*": 0.14}, "one_of_its_routes": "Ru(CO)5(g) → Ru(s) + 5 CO(g)", "steps": [{"step": "Ru(CO)5(g) → Ru(CO)5*", "values": "as above"}, {"step": "Ru(CO)5* → Ru(CO)3* + 2 CO*, with no saddle by assumption", "values": "as above"}, {"step": "Ru(CO)3* → Ru(CO)2* + CO*", "values": "as above"}, {"step": "Ru(CO)2* → Ru(CO)* + CO*", "values": "as above"}, {"step": "Ru(CO)* → Ru* + CO*", "values": "as above"}, {"step": "CO* → CO(g)", "times": "5", "values": "as above"}, {"step": "Ru* → Ru(s)", "values": "as above"}]}, "by_thermodynamics": {"about": "Each reactant's most favourable overall reaction by itself or with the film, whatever its rate, among the calculated solids and this network's gases, by rev-vdW-DF2's free energy at 300 °C.", "Ru(CO)5": {"reaction": "10/3 RuAl(s) + Ru(CO)5(g) → 5/3 Al2O3(s) + 13/3 Ru(s) + 5 C(s)", "electronic energy, and free energy at 200, 300 and 400 °C with each gas at 1 bar, in eV": {"rev-vdW-DF2": [-15.84, -13.68, -13.25, -12.81], "r²SCAN+rVV10": [-16.92, -14.76, -14.33, -13.89], "optB88-vdW": [-16.55, -14.39, -13.96, -13.52], "RPBE": [-11.03, -8.86, -8.43, -8.0]}, "agreement": "The functionals agree on the sign at 300 °C, where they differ by up to 5.90 eV, or 47% of its mean size."}, "Al(N(CH3)2)3": {"reaction": "4 RuAl(s) + [Al(N(CH3)2)3]2(g) → 6 AlN(s) + 4 Ru(s) + 3 C(s) + 9 CH4(g)", "electronic energy, and free energy at 200, 300 and 400 °C with each gas at 1 bar, in eV": {"rev-vdW-DF2": [-13.65, -18.98, -19.92, -20.84], "r²SCAN+rVV10": [-14.42, -19.75, -20.69, -21.61], "optB88-vdW": [-14.43, -19.76, -20.7, -21.62], "RPBE": [-12.83, -18.16, -19.1, -20.02]}, "agreement": "The functionals agree on the sign at 300 °C, where they differ by up to 1.60 eV, or 8% of its mean size."}, "H2": "none"}, "decomposition_in_the_gas": {"method": "Single points in Gaussian bases in our DFT code, on PBE0-D3(BJ) structures, for the single steps that a search with the learned potential OrbMol-v2 found likeliest. Saddles have transition-state theory's rates, and bonds that break without one a ceiling, from rejoining at every collision. The rates are for 10 Pa of the vapour in 100 Pa of N2, and are forward ones alone, so less is lost where the products rejoin. Surfaces, chains and routes of several steps aren't counted, and can be far faster. Against 5 measured rates of silanes' and aluminium alkyls' eliminations at high pressure, the rates were off by a mean factor of 18.1 in ωB97M-V, 19.8 in PBE0-D3(BJ) and 86.0 in r²SCAN-D4. As free-energy barriers, in ωB97M-V, 8 differences between them of over 0.2 eV (0.68 on average) were 29% off, and 100% had the right sign. So ωB97M-V missed our pass mark (tenfold, with differences under 50% off and 85% right in sign). No transition metal's rate was checked, nor the slowing at low pressure. These rates aren't in the simulation.", "Ru(CO)5": {"fastest_at_400_°C": "Ru(CO)5 → Ru(CO)4 + CO", "log10 of a ceiling on the calculated channels' forward rate per second at 200, 300 and 400 °C": {"ωB97M-V": [3.6, 5.0, 5.8], "PBE0-D3(BJ)": [2.6, 4.4, 5.4], "r²SCAN-D4": [2.2, 4.2, 5.2], "ωB97M(2)": [2.8, 4.5, 5.4], "CCSD(T)": [3.7, 5.1, 5.8]}}, "Al(N(CH3)2)3": {"fastest_at_400_°C": "Al(N(CH3)2)3 → AlH(N(CH3)2)2 + CH3NCH2", "doubts": ["These are the rates of the route through single Al(N(CH3)2)3 alone, and neither the vapour's rate nor a ceiling on it: at 300 °C it's mostly oligomers, which may decompose far faster by themselves.", "Some of these results are doubtful; see the notes after them."], "log10 of the calculated channels' forward rate per second at 200, 300 and 400 °C": {"ωB97M-V": [-10.5, -5.0, -1.2], "PBE0-D3(BJ)": [-9.6, -4.3, -0.5], "r²SCAN-D4": [-8.3, -3.2, 0.4], "ωB97M(2)": [-10.5, -5.0, -1.2], "CCSD(T)": [-10.8, -5.3, -1.4]}, "notes_on_the_results": {"doubts": ["The splitting of Al2(N(CH3)2)6 isn't counted as decomposition. In ωB97M-V, under 0.1% of the formula units in 10 Pa are single Al(N(CH3)2)3 at 100 °C, and 16.8% at 400 °C. The total lacks their reactions with each other, and the oligomers' own channels."]}}, "H2": {"fastest_at_400_°C": "H2 → 2 H", "log10 of a ceiling on the calculated channels' forward rate per second at 200, 300 and 400 °C": {"ωB97M-V": [-39.8, -31.6, -25.8], "PBE0-D3(BJ)": [-38.0, -30.1, -24.5], "r²SCAN-D4": [-39.4, -31.3, -25.6], "ωB97M(2)": [-39.8, -31.6, -25.8], "CCSD(T)": [-40.2, -31.9, -26.1]}}}}, "simulated_growth": {"about": "Simulated every 25 °C. Growth is the metal's atoms a nm² in the last cycle, and counts from 0.15. It's unlimited, as in chemical vapour deposition, if it's over 30 or if a dose of the precursor by itself still deposits over a quarter as much after 200 to 1,900 s of it, on the shared steps, which lack any traps or routes that this cycle's add. That deposit may then still be changing, by tenfold or more. What one reactant deposits otherwise is named at about that share, and etching is a net loss of the metal. Such rates assume an endless supply of gas. Self-limited growth needn't be saturated, since the cycle may clear the residues that stop a reactant by itself. A window is where growth is self-limited, the metal's share of the deposit is within 9 at.% of the film's, the precursor doesn't go on depositing with its residues, and no foreign solid is named. One is named only if it's favoured at the end of every dose (in unlimited growth, of the precursor's), among the elements and the incomplete set of compounds, nearly all binary, that were calculated. The face also has to hold over one atom a nm² of each of its foreign elements, even if only in whole ligands, so a solid may be favoured within a window too. Of several, the one that gains most for each of its atoms is named, though another may be more stable. All four functionals put every checked deposition from a halide, a carbonyl or RuO4 too far uphill, by about half of its enthalpy's mean size, so a lack of growth, or etching, may be false even where they agree.", "doubt": "Any metal from the precursor by itself grows at this compound face's rates, though it would soon cover the face, so such growth may be false. The precursor's carbon has no sink in the model's main runs, so any that stays shuts the face, and limits the growth by assumption. A lack of deposition by the precursor alone, or a window's upper end, is therefore no sign that it's stable. In the other limit, if its carbon can also become graphite with no barrier, which may be too easy, the precursor alone first goes on depositing at 125 °C in rev-vdW-DF2. Only bare C atoms and chains become graphite, so any other fragments can jam the face, and delay that by over 100 K.", "rev-vdW-DF2": {"outcomes": {"50 to 75 °C": "no growth of RuAl, with solid Al2O3 favoured", "100 to 475 °C": "unlimited growth, off the film's composition, with solid C favoured", "500 to 625 °C": "unlimited growth, with solid C favoured", "650 °C": "unlimited growth, off the film's composition, with solid C favoured"}, "°C": [100, 150, 200, 250, 300, 350, 400], "Ru in a cycle": [0.22, 3.4, 50, 1200, 15000, 120000, 130000], "Al in a cycle": [0, 0.011, 3.9, 5.6, 43, 960, 7400], "Ru from the precursor alone, with no sink for its carbon": [0.12, 3.1, 54, 1200, 15000, 110000, 130000], "Ru from the precursor alone, if its residues can form solids, and its carbon graphite, with no barrier": [0.12, 3.1, 54, 1200, 15000, 120000, 130000], "C left in broken ligands by its first dose": [0, 0, 0, 0, 0.007, 0.2, 1.7], "at_75_°C_where_the_cycles_give_no_growth": {"left_on_each_nm2": {"H*": 7.9, "Ru(CO)4*": 2.2, "Al(N(CH3)2)3*": 0.91}, "most_limiting_step": "CO* → CO(g), in the dose and purge of Ru(CO)5. Its barrier on the bare face is 2.26 eV. Made ten times faster both ways, it raises the growth a few cycles later from 0.012 to 0.099, the most of 5 tried that pile up no residue. Over the last 20 of 200 more cycles the mean growth is 0.099 with that haste, and 0.012 without."}}, "r²SCAN+rVV10": {"outcomes": {"50 to 125 °C": "no growth of RuAl, with solid Al2O3 favoured", "150 to 175 °C": "unlimited growth, off the film's composition, with solid C favoured", "200 to 225 °C": "unlimited growth, off the film's composition, with solid Al2O3 favoured", "250 to 575 °C": "unlimited growth, off the film's composition, with solid C favoured", "600 to 650 °C": "unlimited growth, with solid C favoured"}, "°C": [100, 150, 200, 250, 300, 350, 400], "Ru in a cycle": [0, 0.36, 3.4, 34, 570, 6400, 50000], "Al in a cycle": [0, 0, 0, 4.7, 5.3, 13, 190], "Ru from the precursor alone, with no sink for its carbon": [0, 0.28, 2.7, 35, 580, 6400, 47000], "Ru from the precursor alone, if its residues can form solids, and its carbon graphite, with no barrier": [0, 0.28, 2.7, 35, 580, 6600, 51000], "C left in broken ligands by its first dose": [0, 0, 0, 0, 0, 0.051, 0.74], "at_125_°C_where_the_cycles_give_no_growth": {"left_on_each_nm2": {"H*": 7.9, "Ru(CO)4*": 2.3, "Al(N(CH3)2)3*": 0.61, "CO*": 0.075}, "most_limiting_step": "CO* → CO(g), in the dose and purge of Ru(CO)5. Its barrier on the bare face is 2.42 eV. Made ten times faster both ways, it raises the growth a few cycles later from 0.062 to 0.28, the most of 5 tried that pile up no residue. Over the last 20 of 200 more cycles the mean growth is 0.28 with that haste, and 0.062 without."}}, "optB88-vdW": {"outcomes": {"50 °C": "no growth of RuAl, with solid Al2O3 favoured", "75 °C": "unlimited growth, off the film's composition, with solid Al2O3 favoured", "100 to 450 °C": "unlimited growth, off the film's composition, with solid C favoured", "475 to 650 °C": "unlimited growth, with solid C favoured"}, "°C": [100, 150, 200, 250, 300, 350, 400], "Ru in a cycle": [1.6, 11, 320, 6300, 62000, 140000, 130000], "Al in a cycle": [0, 0.3, 3.4, 8.7, 160, 2100, 13000], "Ru from the precursor alone, with no sink for its carbon": [0.46, 12, 360, 6400, 62000, 140000, 130000], "Ru from the precursor alone, if its residues can form solids, and its carbon graphite, with no barrier": [0.46, 12, 360, 6400, 62000, 140000, 130000], "C left in broken ligands by its first dose": [0, 0, 0, 0, 0.0061, 0.26, 1.1], "at_50_°C_where_the_cycles_give_no_growth": {"left_on_each_nm2": {"H*": 7.9, "Ru(CO)4*": 2.3, "Al(N(CH3)2)3*": 0.52}, "most_limiting_step": "CO* → CO(g), in the dose and purge of Ru(CO)5. Its barrier on the bare face is 2.20 eV. Made ten times faster both ways, it raises the growth a few cycles later from 0.0062 to 0.029, the most of 5 tried that pile up no residue. Over the last 20 of 200 more cycles the mean growth is 0.029 with that haste, and 0.0062 without."}}, "RPBE": {"outcomes": {"50 to 75 °C": "unlimited growth, off the film's composition, with solid Al2O3 favoured", "100 to 650 °C": "unlimited growth, off the film's composition, with solid C favoured"}, "°C": [100, 150, 200, 250, 300, 350, 400], "Ru in a cycle": [24, 370, 1800, 3200, 9600, 27000, 71000], "Al in a cycle": [0, 0, 0.028, 0.41, 0.39, 0.34, 0.29], "Ru from the precursor alone, with no sink for its carbon": [24, 370, 1800, 8000, 30000, 95000, 130000], "Ru from the precursor alone, if its residues can form solids, and its carbon graphite, with no barrier": [24, 370, 1800, 8000, 30000, 95000, 130000], "C left in broken ligands by its first dose": [0, 0, 0, 0, 0, 0, 0]}, "rev-vdW-DF2, if every adsorbate crowds every other": {"50 to 75 °C": "no growth of RuAl, with solid Al2O3 favoured", "100 to 125 °C": "unlimited growth, off the film's composition, with solid Al2O3 favoured", "150 to 200 °C": "unlimited growth, off the film's composition, with solid C favoured", "225 to 250 °C": "unlimited growth, off the film's composition, with solid AlN favoured", "275 °C": "unlimited growth, off the film's composition, with solid Al2O3 favoured", "300 to 650 °C": "unlimited growth, off the film's composition, with solid C favoured"}}, "one_simulated_cycle": {"about": "Cycle 100 of rev-vdW-DF2's simulation at 100 °C, on each nm². Only the largest amounts are given.", "doses": [{"dose": "Ru(CO)5", "gases_given_off_less_taken_up": {"CO(g)": 1.1, "Ru(CO)5(g)": -0.22, "H2(g)": 0.15}, "left_after_its_purge": {"H*": 7.3, "Ru(CO)4*": 2.2, "Al(N(CH3)2)3*": 1.4, "CO*": 0.24}, "change_in_solids": {"Ru(s)": 0.12}}, {"dose": "Al(N(CH3)2)3", "gases_given_off_less_taken_up": {"H2(g)": 0.28, "[Al(N(CH3)2)3]2(g)": -0.11, "CO(g)": 0.029}, "left_after_its_purge": {"H*": 6.8, "Ru(CO)4*": 2.2, "Al(N(CH3)2)3*": 1.6, "CO*": 0.43}, "change_in_solids": {"Ru(s)": 0.055}}, {"dose": "H2", "gases_given_off_less_taken_up": {"H2(g)": -0.43, "[Al(N(CH3)2)3]2(g)": 0.1, "CO(g)": 0.027}, "left_after_its_purge": {"H*": 7.7, "Ru(CO)4*": 2.1, "Al(N(CH3)2)3*": 1.4, "CO*": 0.6}, "change_in_solids": {"Ru(s)": 0.05}}], "atoms_still_piling_up_in_each_cycle": {"H": 0.01}}, "simulated_window_up_to_400_°C": {"rev-vdW-DF2": "none", "r²SCAN+rVV10": "none", "optB88-vdW": "none", "RPBE": "none", "agreement": "No functional has one.", "rev-vdW-DF2, if every adsorbate crowds every other": "none"}}